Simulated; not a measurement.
{"formula": "La3Ag2Sn4", "space_group": "C2/m", "property": "orbital make-up of the electronic states", "method": {"name": "r²SCAN, with Löwdin's projections of the states", "program": "our DFT code", "known_error": "In our tests on 61 crystals, our DFT code and VASP agreed within 0.05 eV on a centre and 1 point on a share nine times in ten, but another choice of orbitals often changes a share by 10 to 60% of itself, and typically moves a centre by 0.1 eV, or by 0.3 for an early metal's d and 0.7 for a metal's p."}, "notes": ["Our DFT code projects the states on free atoms' orbitals, made orthogonal by Löwdin's method, and our own script averages over energy, so counts and shares are approximate.", "A shell's centre is the mean energy of the middle 80% of its filled states, over all its element's atoms, and its marks are the means around their 10% and 90% points. Its count includes its share of the bonds, so a formally empty shell has one too.", "Energies are from the Fermi level, and states are counted down to −12 eV, or −17 for La 5d, Sn 5s and Sn 5p. A shell may have gaps between its marks, so its centre is a mean and needn't be a level. Weight in a distant band can pull a mark far out, and the centre too.", "Densities of states are of both spins, and are converged to about 5%, except beside narrow peaks and in dips. Those at the Fermi level are averaged over about 0.1 eV, so beside a steep edge they take in its tail.", "The rest of the states lies in shells that aren't named, such as most elements' outer s, or in no orbital, as between the atoms. Most metals' empty p shells aren't projected on, so their neighbours' counts and shares take in part of that weight.", "The d shell of La is wide enough to take in part of the neighbours' states, so its weight in the filled states and at the Fermi level can be too high.", "The f shell of La is empty in the free atom, so its count is mixed in from other states, and its weight in the filled states and at the Fermi level depends much on the projection.", "These states are calculated without spin–orbit coupling, which would split Sn 5p."], "values": {"filled_shells": {"La 5d": {"electrons_per_atom": 2.2, "centre_eV": -2.11, "lower_mark_eV": -6.7, "upper_mark_eV": -0.3}, "La 4f": {"electrons_per_atom": 0.1, "centre_eV": -1.59, "lower_mark_eV": -5.1, "upper_mark_eV": -0.2}, "Ag 4d": {"electrons_per_atom": 9.8, "centre_eV": -5.23, "lower_mark_eV": -5.8, "upper_mark_eV": -4.5}, "Sn 5s": {"electrons_per_atom": 1.4, "centre_eV": -7.57, "lower_mark_eV": -9.0, "upper_mark_eV": -3.6}, "Sn 5p": {"electrons_per_atom": 2.9, "centre_eV": -2.37, "lower_mark_eV": -5.5, "upper_mark_eV": -0.8}}, "states_at_the_fermi_level_per_eV_per_atom": 0.36, "mean_states_per_eV_per_atom_in_ranges_from_the_fermi_level": {"−1.5 to 0 eV": 0.56, "−0.3 to 0 eV": 0.42, "0 to 0.3 eV": 0.3, "0 to 1.5 eV": 0.69}, "shares_at_the_fermi_level_percent": {"La 5d": 55, "Sn 5p": 28, "La 4f": 6, "Ag 4d": 3, "Sn 5s": 2, "the rest": 6}, "states_at_the_fermi_level_per_eV_per_atom_of_its_element": {"La 5d": 0.59, "La 4f": 0.066, "Ag 4d": 0.042, "Sn 5s": 0.02, "Sn 5p": 0.22}}, "structure": {"cell": {"a": 11.766, "b": 4.805, "c": 9.213, "beta": 107.46}, "sites": [["La", "2a", 0, 0, 0], ["La", "4i", 0.363, 0, 0.3135], ["Ag", "4i", 0.3231, 0, 0.6498], ["Sn", "4i", 0.0757, 0, 0.3964], ["Sn", "4i", 0.2937, 0, 0.9384]], "relaxed_in": "r²SCAN", "starting_structure": "a calculated one from the Alexandria database"}, "ground_state": {"method": "r²SCAN", "program": "our DFT code", "energy_above_hull_meV_per_atom": 22, "magnetic_order": "none"}, "notes_on_the_results": {"notes": ["Within 1.5 eV of the Fermi level the density of states, per eV and atom and averaged over about 0.1 eV, is highest (1.80) at the upper end of that range. Within 1.5 eV of the Fermi level it is lowest (0.29) at +0.20 eV."]}, "run_times": {"this_property": ["Our DFT code, r²SCAN single point with density of states (9 atoms, 256 k-points, 1,800-point k-mesh for the density of states): 56 s on 16 vCPUs (AMD EPYC)."]}}